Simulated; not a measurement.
{"formula": "K3EuV2O8", "space_group": "P2_1/m", "property": "effective masses", "method": {"name": "r²SCAN without spin–orbit coupling or phonons, as the bare bands' conductivity masses, averaged over each edge's carriers at 300 K", "program": "The DFT code and BoltzTraP2 26.3.1", "known_error": "We have no test on magnets or on bands as narrow as its electrons' and holes', whose masses depend strongly on the functional, and whose real carriers often hop as small polarons."}, "notes": ["A carrier's mass is the harmonic mean over directions.", "The distance to the next band is the least at one k-point, among the states within 0.1 eV of the edge.", "A density-of-states mass is that of one band with both spins which would hold as many carriers.", "Spin–orbit coupling on its heavy atoms can change the masses markedly.", "The moments are held in their order, which a real crystal may have lost at 300 K. Another order, even of nearly the same energy, can halve or double a heavy mass.", "Values are capped at 50 mₑ. A heavier mass is only rough, and the interpolation's noise can make it far too light.", "Coordinates of k are in the reciprocal axes of the conventional cell.", "The remaining notes are on the crystal's structure and ground state.", "r²SCAN puts Eu's filled 4f levels too high, which narrows the gap of a compound of divalent Eu or closes it, and its volume can be 5% too small. It also binds trivalent Eu too weakly, by about 0.6 eV for each Eu atom beyond its usual error, in our test against measurement.", "Beside the open 4f shell of trivalent Ce, Eu or Yb, the gap in r²SCAN usually opens at the 4f levels, and was 4 to 8 times too narrow in our tests on five oxides.", "r²SCAN can choose the wrong magnetic order, or give one to a crystal that really has none."], "caution": "Some of these results are doubtful; see the notes after them.", "structure": {"cell": {"a": 7.498, "b": 5.94, "c": 9.831, "beta": 90.68}, "sites": [["K", "2e", 0.0027, 0.25, 0.192], ["K", "2e", 0.313, 0.25, 0.9198], ["K", "2e", 0.8638, 0.25, 0.5825], ["Eu", "2e", 0.5082, 0.25, 0.2874], ["V", "2e", 0.312, 0.25, 0.5753], ["V", "2e", 0.7405, 0.25, 0.9097], ["O", "2e", 0.2031, 0.25, 0.4222], ["O", "2e", 0.5296, 0.25, 0.5327], ["O", "2e", 0.6669, 0.25, 0.0747], ["O", "2e", 0.9635, 0.25, 0.9071], ["O", "4f", 0.2607, 0.0138, 0.6684], ["O", "4f", 0.3375, 0.5128, 0.1725]], "relaxed_in": "r²SCAN", "starting_structure": "a calculated one from the Materials Project"}, "values": {"electron_mass_mₑ": 22, "electron_masses_by_direction_mₑ": {"along b": 8.0, "at 17° from [10−1]": "over 50", "at 2° from [101]": "over 50"}, "electron_density_of_states_mass_mₑ": 8.3, "effective_density_of_conduction_states_at_300_K_per_cm3": 6e+20, "conduction_bottom_at": "Γ", "distance_to_the_next_conduction_band_of_its_spin_eV": 0.0, "distance_to_the_conduction_bottom_of_the_other_spin_eV": 3.24, "hole_mass_mₑ": 13, "hole_masses_by_direction_mₑ": {"along b": 4.7, "at 9° from the normal to the bc plane": "over 50", "at 9° from c": "over 50"}, "hole_density_of_states_mass_mₑ": 6.4, "effective_density_of_valence_states_at_300_K_per_cm3": 4.1e+20, "valence_top_at": "zone-boundary point k = (0.5, 0, 0)", "distance_to_the_next_valence_band_of_its_spin_eV": 0.0, "distance_to_the_valence_top_of_the_other_spin_eV": 0.23}, "ground_state": {"method": "r²SCAN", "program": "dft", "energy_above_hull_meV_per_atom": 0, "magnetic_order": "ferromagnetic", "kind_of_order_is_decided_in_this_method": false}, "notes_on_the_results": {"notes": ["Electrons, whose edge lies at Γ: 7.99 mₑ along b, 130 at 17° from [10−1] and 300 at 2° from [101], with a harmonic mean of 22.0. Their density-of-states mass, that of one band with both spins which would hold as many carriers as all their valleys do, is 8.34 mₑ. At the edge's own wavevector, the next band of its spin lies 0.05 eV higher. Among the states within 0.1 eV of the edge, that vertical distance falls to zero. The other spin's edge lies about 3.24 eV higher.", "Holes, whose edge lies at the zone-boundary point k = (0.5, 0, 0): 4.67 mₑ along b, 67 at 9° from the normal to the bc plane and 150 at 9° from c, with a harmonic mean of 12.7. Their density-of-states mass, that of one band with both spins which would hold as many carriers as all their valleys do, is 6.39 mₑ. At the edge's own wavevector, the next band of its spin lies 0.14 eV lower. Among the states within 0.1 eV of the edge, that vertical distance falls to zero. The other spin's edge lies about 0.23 eV lower.", "The gap of these bands, 0.63 eV, is well under HSE06's, 3.22, so their edges may be other states than the real ones, or have other shapes.", "The remaining notes are on the crystal's structure and ground state.", "Learned potentials relaxed some other structures of this formula and put them higher, and DFT didn't calculate them, so one may still be lower.", "Its Eu has a moment of about 6 μB, which marks it as trivalent, or nearly so. The real trivalent ion has no moment in its ground state, since its orbital moment, which is left out here, cancels its spin. r²SCAN also puts its one empty majority-spin 4f level at or just above the Fermi level, which closes any real gap or makes it far too narrow.", "The magnetic order is undecided, since the lowest states are too close to rank with confidence.", "The gap depends on the order: in r²SCAN and on the same k-points, another state, with opposed spins and no net moment, has a gap that is 0.09 eV wider."]}, "run_times": {"this_property": ["r²SCAN single point with band energies, 4 runs (28 atoms, 90 k-points, spin-polarised): from 37 s (bands at 39 k-points) to 2.0 min (bands at 320 k-points) on 16 vCPUs (AMD EPYC), summing to 5.9 min.", "BoltzTraP2, band interpolation and Boltzmann transport (28 atoms, 18 bands, 154 irreducible k-points): 5 s on 4 vCPUs (Intel Xeon).", "Together these used 94 vCPU-minutes."]}}